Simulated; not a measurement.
{"formula": "BaZn2Al2", "space_group": "I4/mmm", "property": "orbital make-up of the electronic states", "method": {"name": "r²SCAN, with Löwdin's projections of the states", "program": "our DFT code", "known_error": "In our tests on 61 crystals, our DFT code and VASP agreed within 0.05 eV on a centre and 1 point on a share nine times in ten, but another choice of orbitals often changes a share by 10 to 60% of itself, and typically moves a centre by 0.1 eV, or by 0.3 for an early metal's d and 0.7 for a metal's p."}, "notes": ["Our DFT code projects the states on free atoms' orbitals, made orthogonal by Löwdin's method, and our own script averages over energy, so counts and shares are approximate.", "A shell's centre is the mean energy of the middle 80% of its filled states, over all its element's atoms, and its marks are the means around their 10% and 90% points. Its count includes its share of the bonds, so a formally empty shell has one too.", "In our tests against measurement (in arXiv:1505.05245 and arXiv:2007.11150), r²SCAN put the d states of Zn and Cd 1.6 to 3.2 eV too high.", "Energies are from the Fermi level, and states are counted down to −17 eV. A shell may have gaps between its marks, so its centre is a mean and needn't be a level. Weight in a distant band can pull a mark far out, and the centre too.", "Densities of states are of both spins, and are converged to about 5%, except beside narrow peaks and in dips. Those at the Fermi level are averaged over about 0.1 eV, so beside a steep edge they take in its tail.", "The rest of the states lies in shells that aren't named, such as most elements' outer s, or in no orbital, as between the atoms. Most metals' empty p shells aren't projected on, so their neighbours' counts and shares take in part of that weight.", "The empty d shell of Ba is projected on for the shares, and not for the counts.", "The d shell of Ba is wide enough to take in part of the neighbours' states, so its weight at the Fermi level can be too high.", "These states are calculated without spin–orbit coupling, which would split Ba 5p."], "caution": "The crystal's structure or ground state is in some doubt; see the notes after the results.", "structure": {"cell": {"a": 4.584, "c": 10.847}, "sites": [["Ba", "2a", 0, 0, 0], ["Zn", "4d", 0, 0.5, 0.25], ["Al", "4e", 0, 0, 0.3728]], "relaxed_in": "r²SCAN", "starting_structure": "a calculated one from the Open Quantum Materials Database"}, "values": {"filled_shells": {"Ba 5p": {"electrons_per_atom": 6.0, "centre_eV": -13.19, "lower_mark_eV": -13.3, "upper_mark_eV": -12.3}, "Zn 3d": {"electrons_per_atom": 10.0, "centre_eV": -7.29, "lower_mark_eV": -7.5, "upper_mark_eV": -7.1}, "Al 3p": {"electrons_per_atom": 3.0, "centre_eV": -2.09, "lower_mark_eV": -6.4, "upper_mark_eV": -0.3}}, "states_at_the_fermi_level_per_eV_per_atom": 0.46, "mean_states_per_eV_per_atom_in_ranges_from_the_fermi_level": {"−1.5 to 0 eV": 0.55, "−0.3 to 0 eV": 0.5, "0 to 0.3 eV": 0.41, "0 to 1.5 eV": 0.3}, "shares_at_the_fermi_level_percent": {"Al 3p": 48, "Ba 5d": 32, "Zn 3d": 1, "the rest": 19}, "states_at_the_fermi_level_per_eV_per_atom_of_its_element": {"Ba 5d": 0.74, "Zn 3d": 0.012, "Al 3p": 0.56}}, "ground_state": {"method": "r²SCAN", "program": "our DFT code", "energy_above_hull_meV_per_atom": 52, "magnetic_order": "none"}, "notes_on_the_results": {"notes": ["Within 1.5 eV of the Fermi level the density of states, per eV and atom and averaged over about 0.1 eV, is highest (0.75) at −0.55 eV. It stays above half of that from −1.43 to +0.28 eV. Within 1.5 eV of the Fermi level it is lowest (0.19) at +1.35 eV.", "The remaining notes are on the crystal's structure and ground state.", "Another structure of this formula, one built by analogy with a form of CaZn₂Al₂, in space group I4/mmm too but with its atoms arranged differently, lies 48 meV per atom below the crystal."]}, "run_times": {"this_property": ["Our DFT code, r²SCAN single point with density of states, 2 runs (5 atoms, 9×9×9 k-mesh, 16×16×16 k-mesh for the density of states): 20 to 22 s each on 4 vCPUs (AMD EPYC).", "Of these, the runs added for the analysis of the shells (methods run: r²SCAN) used 88 vCPU-seconds.", "Of these, the runs added for the analysis of the Fermi level (methods run: r²SCAN) used 80 vCPU-seconds.", "A calculation may also rest on runs that weren't added for it."]}}